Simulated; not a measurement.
{"formula": "OsSi", "space_group": "P2_13", "property": "relaxed structure and ground state", "method": {"name": "r²SCAN", "program": "VASP 6.6.1", "in_general": "The crystal is relaxed with density functional theory in VASP, a plane-wave PAW code, using r²SCAN, a meta-GGA functional, with spin. DFT starts from a learned potential's guess (PET-MAD or PET-OMat) where that lies near the starting structure, and from the starting structure too where the guess goes far. A few collinear magnetic orders are tried wherever a moment survives, and the relaxation keeps the starting symmetry unless such an order lowers it. All this is at 0 K, for perfectly ordered crystals, without zero-point energy, spin–orbit coupling, a Hubbard U or long-range dispersion forces. VASP gives the energies, forces and stresses, and our own optimiser moves the atoms and the cell, with the stress corrected for the finite cutoff."}, "values": {"volume_Å3_per_atom": 13.46, "density_g_per_cm3": 13.46, "formation_energy_eV_per_atom": -0.374, "cohesive_energy_eV_per_atom": 6.73, "band_gap_eV": 0.62, "least_direct_gap_eV": 0.67, "magnetic_order": "none"}, "structure": {"cell": {"a": 4.758}, "sites": [["Os", "4a", 0.1267, 0.1267, 0.1267], ["Si", "4a", 0.4145, 0.4145, 0.4145]], "relaxed_in": "r²SCAN", "starting_structure": "a measured one from the Crystallography Open Database", "before_relaxation": {"space_group": "P2_13", "cell": {"a": 4.729}, "sites": [["Os", "4a", 0.11, 0.11, 0.11], ["Si", "4a", 0.41, 0.41, 0.41]]}}, "measured": ["Measured at an unlisted temperature: a = 4.729 Å (Korst et al., Journal of Physical Chemistry 61, 1541, 1957; COD 1527671). The relaxed volume is 1.9% larger. In the measured cell, the relaxed fractional coordinates put every atom within 0.14 Å of its measured place."], "notes_on_the_results": {"notes": ["Relaxed OsSi: space group P2_13, 8 atoms in the primitive cell, 13.46 Å³ per atom, 13.46 g/cm³", "Neighbours: Os has 7 Si (1 at 2.37, 3 at 2.41 and 3 at 2.77 Å) and 6 Os at 2.91 Å. Si has 7 Os (1 at 2.37, 3 at 2.41 and 3 at 2.77 Å). The shortest Si–Si distance is 2.96 Å.", "Formation energy: −0.374 eV per atom, from hcp Os (space group P6_3/mmc) and Si (space group Fd-3m).", "Cohesive energy: 6.73 eV per atom, from free atoms. The elements' own are Os 8.04, Si 4.67. These all leave out spin–orbit coupling, which usually lowers a free atom's energy more than a bound one's, and so would probably lower the crystal's cohesive energy.", "Magnetism: no moments survive from a start with parallel spins.", "Band gap (r²SCAN): 0.62 eV, indirect, from a point near k = (0.29, 0, 0) to a point near k = (0.39, 0.04, 0). At their nearest, the two edges' k-points lie 0.15 Å⁻¹ apart. The least direct gap is 0.67 eV, at a point near k = (0.35, 0, 0). Here k is in the reciprocal axes of the conventional cell."]}, "run_times": {"this_calculation": ["VASP, r²SCAN single point, 3 runs (8 atoms): from 35 s (54 k-points, spin-polarised, light settings) to 61 s (250 k-points) on 4 vCPUs (Intel Xeon), summing to 2.6 min.", "The learned potential PET-OMat, finite-difference Hessian to precondition DFT's relaxation (8 atoms): 10 s on 4 vCPUs (AMD EPYC).", "VASP, r²SCAN relaxation (8 atoms, 5×5×5 k-mesh, 2 steps): 69 s on 4 vCPUs (Intel Xeon).", "VASP, r²SCAN single point with band energies (8 atoms, 250 k-points, bands at 93 k-points): 2.8 min on 4 vCPUs (Intel Xeon).", "Together these used 27 vCPU-minutes."]}}